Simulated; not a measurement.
{"formula": "Nb2InC", "space_group": "P6_3/mmc", "property": "surface energy and work function", "of": {"face": "(1 0 -1 0)", "termination": "In (out of Nb2In), with 2 Nb (out of Nb2In) at 0.92 Å and 2 C at 1.84 Å beneath it as cut"}, "method": {"name": "r²SCAN on a slab", "program": "dft", "known_error": "In our r²SCAN tests, work functions were 0.2 eV too low on average and up to 0.7 (37 faces of 16 crystals), and five elements' mean surface energies within 21% of measurement; compounds' are untested."}, "notes": ["The surface stress is rough: in our test on one face of a metal, it went from 0.8 to 1.9 N/m with the mesh and the thickness.", "The cut isn't flat, but goes round some atoms.", "The cut breaks 26.1 Nb–Nb (3.01 to 3.18 Å), 8.7 In–In (3.18 Å), 8.7 Nb–C (2.19 Å) and 8.7 Nb–In (3.04 Å) bonds per nm², for the two new faces together.", "The slab is bare and stoichiometric. A learned potential (PET-OMat) chose its cut and starting positions, from which r²SCAN relaxed it. A reconstruction may have been missed, and no other thickness was tried."], "values": {"surface_energy_J_per_m2": 1.82, "work_function_eV": 4.02, "tensile_surface_stress_averaged_over_directions_N_per_m": 1.4, "outer_atoms_move_out_from_slab_middle_A": {"In": -0.02}}, "structure": {"cell": {"a": 3.179, "c": 14.454}, "sites": [["Nb", "4f", "1/3", "2/3", 0.5826], ["In", "2c", "1/3", "2/3", 0.25], ["C", "2a", 0, 0, 0]], "relaxed_in": "r²SCAN", "starting_structure": "a calculated one from the Materials Project", "slab": {"atoms": 32, "thickness_A": 11.0, "surface_cell": {"a": 3.18, "b": 14.45, "gamma": 90.0}}}, "ground_state": {"method": "r²SCAN", "program": "dft", "energy_above_hull_meV_per_atom": 0, "magnetic_order": "none"}, "run_times": {"this_property": ["The learned potential PET-OMat, first guess at the structure, which DFT may not use (8 atoms): 9 s on 4 vCPUs (AMD EPYC).", "The learned potential PET-OMat, screening and relaxations of candidate slabs, 3 runs (at most 112 atoms): from 56 s (1 face) to 4.2 min (13 faces) on 16 vCPUs (AMD EPYC), summing to 6.2 min.", "r²SCAN relaxation in a fixed cell (8 atoms, 144 k-points, cell with vacuum, 5 steps): 8 s on 4 vCPUs (AMD EPYC 9R45).", "r²SCAN relaxation in a fixed cell, 2 runs (32 atoms, 36 k-points, cell with vacuum, 6 steps): 28 to 69 s each on 16 vCPUs (AMD EPYC).", "r²SCAN single point, 6 runs: from 10 s (8 atoms, 289 k-points, cell with vacuum) to 5.8 min (32 atoms, 68 k-points, cell with vacuum) on 4 vCPUs, summing to 11 min.", "r²SCAN relaxation in a fixed cell (64 atoms, 18 k-points, cell with vacuum, 7 steps): 2.4 min on 16 vCPUs (Intel Xeon).", "r²SCAN single point, 2 runs: 60 s (16 atoms, 864 k-points) and 2.5 min (64 atoms, 36 k-points, cell with vacuum) on 16 vCPUs (Intel Xeon).", "Together these used 4.4 vCPU-hours.", "These runs were for 4 cuts of its faces together."]}}